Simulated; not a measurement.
{"formula": "Na2ZrSb2Se6", "space_group": "C2/m", "property": "electric field gradients and quadrupole couplings", "method": {"name": "r²SCAN+rVV10", "program": "dft", "known_error": "In our tests on 74 crystals, 83 quadrupole couplings of various elements lay typically 10% from the measured ones, and within 25% four times in five, though small ones can be far off."}, "notes": ["The gradients are for atoms at rest. Vzz is the tensor's principal value of largest size. A coupling is the size of eQVzz/h, for the isotope's tabulated quadrupole moment Q (Stone, IAEA, INDC(NDS)-0833, 2021). A site's number counts its element's sites in the structure's order.", "Spin–orbit coupling is left out, which can move the gradients at and beside Sb. In our tests it moved some heavy elements' by next to nothing, and Bi's in Bi₂Se₃ by over half.", "The remaining notes are on the crystal's structure and ground state.", "The gap in r²SCAN+rVV10 is typically 20 to 30% too narrow, by our tests."], "structure": {"cell": {"a": 7.031, "b": 12.043, "c": 7.277, "beta": 109.63}, "sites": [["Na", "4g", 0, 0.1719, 0], ["Zr", "2c", 0, 0, 0.5], ["Sb", "4h", 0, 0.3307, 0.5], ["Se", "4i", 0.2352, 0, 0.2736], ["Se", "8j", 0.2394, 0.1595, 0.728]], "relaxed_in": "r²SCAN+rVV10", "starting_structure": "a calculated one from the Alexandria database"}, "values": {"sites": {"Na": {"Vzz_1e21_V_per_m2": 0.183, "asymmetry": 0.4, "isotope": "23Na", "quadrupole_coupling_size_MHz": 0.46, "highest_NQR_line_MHz": 0.236}, "Zr": {"Vzz_1e21_V_per_m2": -3.22, "asymmetry": 0.17, "isotope": "91Zr", "quadrupole_coupling_size_MHz": 13.7, "highest_NQR_line_MHz": 4.09}, "Sb": {"Vzz_1e21_V_per_m2": 3.21, "asymmetry": 0.4, "Vzz_axis": "towards a neighbouring Se", "isotope": "121Sb", "quadrupole_coupling_size_MHz": 42.1, "highest_NQR_line_MHz": 12.3}, "Se1": {"Vzz_1e21_V_per_m2": -14.0, "asymmetry": 0.09}, "Se2": {"Vzz_1e21_V_per_m2": -13.8, "asymmetry": 0.21}}}, "ground_state": {"method": "r²SCAN+rVV10", "program": "dft", "energy_above_hull_meV_per_atom": 10, "magnetic_order": "none"}, "notes_on_the_results": {"notes": ["By Löwdin's projections, Sb's p orbital along the axis of Vzz holds 0.77 electrons, and the two across it 0.80 each on average. These counts move charge from anions to cations, so they compare only between sites with like neighbours, and to about 0.03 electron. In our tests an imbalance of under 0.2 electron followed the gradient poorly."]}, "run_times": {"this_property": ["r²SCAN+rVV10 single point with electric field gradients (11 atoms, 135 k-points): 10 s on 16 vCPUs (AMD EPYC).", "r²SCAN+rVV10 single point (11 atoms, 135 k-points): 23 s on 16 vCPUs (Intel Xeon).", "Together these used 8.8 vCPU-minutes."]}}